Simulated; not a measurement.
{"formula": "CuSeO4·5H2O", "space_group": "P-1", "property": "band gap", "method": {"name": "HSE06, without phonons or spin–orbit coupling", "program": "dft", "known_error": "In our tests on nine magnetic oxides of copper, HSE06's gap was always wider than the measured one, by 1.4 eV on average."}, "notes": ["The least direct gap is taken within one spin.", "Excitations within a partly filled d shell can absorb light far below this gap.", "Coordinates of k are in the reciprocal axes of the conventional cell.", "The remaining notes are on the crystal's structure and ground state.", "r²SCAN+rVV10 can choose the wrong magnetic order, or give one to a crystal that really has none."], "caution": "The crystal's structure or ground state is in some doubt; see the notes after the results.", "values": {"band_gap_eV": 4.63, "gap_type": "indirect", "valence_top_at": "zone-boundary point k = (0, 0.5, 0.5)", "conduction_bottom_at": "zone-boundary point k = (0.5, 0.5, 0.5)", "least_direct_gap_eV": 4.66, "least_direct_gap_at": "zone-boundary point k = (0, 0.5, 0.5)", "sizes_of_the_largest_moments_within_atomic_spheres_μB": {"Cu": 0.81}}, "structure": {"cell": {"a": 6.063, "b": 6.101, "c": 10.633, "alpha": 77.19, "beta": 82, "gamma": 72.91}, "sites": [["Cu", "1a", 0, 0, 0], ["Cu", "1g", 0, 0.5, 0.5], ["H", "2i", 0.0762, 0.1883, 0.7041], ["H", "2i", 0.1281, 0.3024, 0.0851], ["H", "2i", 0.1475, 0.6377, 0.8886], ["H", "2i", 0.2279, 0.6067, 0.6477], ["H", "2i", 0.2273, 0.7802, 0.5116], ["H", "2i", 0.32, 0.1863, 0.8689], ["H", "2i", 0.3044, 0.9073, 0.3071], ["H", "2i", 0.3209, 0.177, 0.6245], ["H", "2i", 0.3412, 0.0871, 0.3805], ["H", "2i", 0.4182, 0.9032, 0.8891], ["Se", "2i", 0.3879, 0.5072, 0.2147], ["O", "2i", 0.0125, 0.727, 0.9366], ["O", "2i", 0.153, 0.2101, 0.6172], ["O", "2i", 0.1336, 0.6925, 0.5753], ["O", "2i", 0.2097, 0.7713, 0.1838], ["O", "2i", 0.2786, 0.0372, 0.889], ["O", "2i", 0.3346, 0.3821, 0.3648], ["O", "2i", 0.3439, 0.4657, 0.8004], ["O", "2i", 0.3729, 0.3437, 0.1134], ["O", "2i", 0.3762, 0.9187, 0.3813]], "relaxed_in": "r²SCAN+rVV10", "starting_structure": "a measured one from the Crystallography Open Database"}, "ground_state": {"method": "r²SCAN+rVV10", "program": "dft", "energy_above_hull_meV_per_atom": 0, "band_gap_eV": 1.62, "magnetic_order": "ferromagnetic", "kind_of_order_is_decided_in_this_method": false}, "notes_on_the_results": {"notes": ["Both edges belong to the minority spin.", "The remaining notes are on the crystal's structure and ground state.", "The magnetic order is undecided, since the lowest states are too close to rank with confidence."]}, "run_times": {"this_property": ["HSE06 single point with band energies (42 atoms, 24 k-points, bands at 7 k-points, spin-polarised): 1.9 min on 16 vCPUs (AMD EPYC)."]}}